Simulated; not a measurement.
{"formula": "Li3Sc2HfS6", "space_group": "C2/m", "property": "relaxed structure and formation energy", "method": {"name": "r²SCAN", "program": "dft", "known_error": "On compounds other than oxides and halides in our tests, it missed measured formation enthalpies by 0.06 eV per atom and volumes by 1.6% on average. Its competing phases and elements may have used any of our builds. Put on one zero, their energies agreed within 0.13 meV per atom in nine of ten, but about one magnetic run in fifty ended in another state."}, "notes": ["A learned potential took the relaxation's first steps, and DFT finished it. No distortion of lower symmetry was looked for, except any that an order of spins or orbitals brings, so the crystal may be unstable against one.", "The values with spin–orbit coupling rest on a further run, with no atom moved. All the others leave it out.", "The hull is built from a list of measured and predicted phases of these elements, in the same method. Most of those were relaxed by a learned potential and then loosely by DFT, which in a few left the potential's cell as it was.", "In our tests the cohesive energies of 22 transition metals missed by 0.4 eV per atom on average, and a compound carries its elements' errors in proportion.", "The states at the Fermi level are averaged over about 0.1 eV.", "A label such as Li1 counts that element's sites, in the structure's order.", "Our list of phases has no other structure of this formula, so none was compared."], "structure": {"cell": {"a": 6.332, "b": 10.967, "c": 6.465, "beta": 109.08}, "sites": [["Li", "2a", 0, 0, 0], ["Li", "4g", 0, 0.3338, 0], ["Sc", "4h", 0, 0.1668, 0.5], ["Hf", "2d", 0, 0.5, 0.5], ["S", "4i", 0.2515, 0, 0.7427], ["S", "8j", 0.2459, 0.3353, 0.7434]], "relaxed_in": "r²SCAN", "before_relaxation": {"source": "a calculated one from the Alexandria database", "space_group": "C2/m", "cell": {"a": 6.337, "b": 10.974, "c": 6.486, "beta": 109.02}, "sites": [["Li", "2a", 0, 0, 0], ["Li", "4g", 0, 0.3334, 0], ["Sc", "4h", 0, 0.1667, 0.5], ["Hf", "2d", 0, 0.5, 0.5], ["S", "4i", 0.2519, 0, 0.7435], ["S", "8j", 0.2461, 0.3354, 0.7443]]}}, "values": {"formation_energy_eV_per_atom": -1.914, "energy_above_hull_meV_per_atom": 10, "cohesive_energy_eV_per_atom": 4.99, "band_gap_eV": 0.0, "states_at_fermi_level_per_eV_per_atom": 0.29, "unenhanced_sommerfeld_coefficient_mJ_per_K2_per_mol_of_atoms": 0.69, "density_g_per_cm3": 3.77, "volume_Å3_per_atom": 17.68, "magnetic_order": "none", "formation_energy_with_spin_orbit_eV_per_atom": -1.914, "band_gap_with_spin_orbit_eV": 0.0, "states_at_fermi_level_with_spin_orbit_per_eV_per_atom": 0.29, "dimensions_of_bonding": 3, "is_polar": false, "nearest_neighbours_Å": {"Hf–S": 2.56, "Sc–S": 2.59, "Li–S": 2.62}, "neighbours": {"Li1": "6 S (4 at 2.62 and 2 at 2.65 Å) [LiS₆ octahedron]", "Li2": "6 S (4 at 2.62 and 2 at 2.65 Å) [LiS₆ octahedron]", "Sc": "6 S at 2.59 Å [ScS₆ octahedron]", "Hf": "6 S at 2.56 Å [HfS₆ octahedron]", "S1": "1 Hf at 2.56 Å, 2 Sc at 2.59 Å and 3 Li (2 at 2.62 and 1 at 2.65 Å)", "S2": "1 Hf at 2.56 Å, 2 Sc at 2.59 Å and 3 Li (2 at 2.62 and 1 at 2.65 Å)"}, "shortest_distances_of_other_pairs_Å": {"Li–Li": 3.64, "Sc–Sc": 3.65, "Sc–Hf": 3.65, "Li–Hf": 3.71, "Li–Sc": 3.71}, "lowest_mixture_of_other_formulas": [{"formula": "LiScS2", "space_group": "R-3m", "share_of_atoms": 0.667, "formation_energy_eV_per_atom": -2.023, "structure_is_from": "the Materials Project"}, {"formula": "Li2HfS3", "space_group": "C2/m", "share_of_atoms": 0.25, "formation_energy_eV_per_atom": -1.739, "structure_is_from": "Alexandria"}, {"formula": "HfS", "space_group": "P-6m2", "share_of_atoms": 0.083, "formation_energy_eV_per_atom": -1.689, "structure_is_from": "the Materials Project"}], "energy_above_that_mixture_meV_per_atom": 10}, "notes_on_the_results": {"notes": ["Through its 6 S, each Li shares edges with 6 Li, 4 Sc and 2 Hf, and corners with 4 Sc and 2 Hf. Through its 6 S, Sc shares edges with 6 Li, 3 Sc and 3 Hf, and corners with 6 Li. Through its 6 S, Hf shares edges with 6 Li and 6 Sc, and corners with 6 Li.", "The formation energy is relative to bcc Li, hcp Sc (ferromagnetic in r²SCAN, unlike the real metal; the moments lower that metal by about 40 meV per Sc atom), hcp Hf and orthorhombic S₈.", "The relaxed crystal is itself among the listed phases, one from Alexandria.", "No lower state came from starting with parallel spins.", "Its Fermi level lies about 0.6 eV above a gap of about 1.8 eV, with 1 electron between them for every 12 atoms."]}, "run_times": {"relaxation_and_ground_state": ["The learned potential PET-MAD, first guess at the structure, which DFT may not use (12 atoms): 14 s on 4 vCPUs (AMD EPYC).", "r²SCAN single point, 2 runs (12 atoms): 17 s (36 k-points, spin-polarised) and 17 s (180 k-points, light settings) on 4 vCPUs (Intel Xeon).", "r²SCAN single point, 3 runs (12 atoms): from 9 s to 15 s (both of those: 180 k-points, spin-polarised, light settings) on 16 vCPUs (Intel Xeon), summing to 34 s.", "r²SCAN relaxation (12 atoms, 192 k-points, 5 steps): 7 s on 16 vCPUs (AMD EPYC).", "r²SCAN single point with band energies (12 atoms, 240 k-points, bands at 306 k-points): 16 s on 16 vCPUs (Intel Xeon).", "r²SCAN single point with density of states (12 atoms, 100 k-points, 800-point k-mesh for the density of states): 10 s on 16 vCPUs (Intel Xeon).", "r²SCAN+SOC single point with density of states (12 atoms, 100 k-points, 800-point k-mesh for the density of states): 30 s on 16 vCPUs (Intel Xeon).", "Together these used 29 vCPU-minutes."]}}